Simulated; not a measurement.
{"material": "amorphous B₃₇Si₃₂Y₃₁ oxide", "nominal_atomic_percent": {"B": 13.91, "O": 62.41, "Si": 12.03, "Y": 11.65}, "how_its_cells_were_made": "The learned potential PET-MAD-S 1.6 cooled 6 melts of about 102 atoms (starting temperature 3600 to 4400 K) at 100 to 120 K/ps, with its pressure corrected to DFT's, to 45% of their starting temperature, and then to 300 K in a few ps. VASP, in r²SCAN+rVV10 without spin, then relaxed each glass's atoms and volume at 0 K. Springs kept the hot anions from pairing. So fast a quench leaves more disorder than a real glass has, and the composition may really crystallise or unmix.", "cell": "Number 2 of 6. One cell's values scatter about the glass's.", "atoms_in_the_cell": {"B": 14, "O": 63, "Si": 12, "Y": 12}, "structure": {"method": "A learned potential's quench, last relaxed in r²SCAN+rVV10 by our DFT code.", "cubic_cell_side_angstrom": 10.996, "positions_angstrom": {"B": [[0.99, 1.85, 1.05], [3.74, 9.08, 1.34], [4.37, 2.75, 1.0], [9.42, 9.39, 7.47], [1.83, 2.55, 5.43], [0.55, 7.5, 0.38], [8.68, 8.57, 9.72], [3.45, 3.22, 9.8], [8.89, 4.3, 10.21], [0.3, 1.96, 7.17], [8.66, 4.99, 1.23], [2.66, 2.24, 7.5], [2.45, 7.18, 5.43], [9.1, 2.85, 2.33]], "O": [[9.89, 6.95, 3.81], [1.38, 1.98, 10.74], [0.73, 8.53, 10.51], [8.25, 6.32, 1.65], [1.73, 10.09, 8.37], [3.64, 6.79, 6.04], [2.93, 7.45, 8.59], [8.94, 2.15, 1.24], [1.22, 6.31, 0.21], [8.41, 6.33, 6.98], [10.6, 7.69, 1.42], [9.68, 5.08, 0.19], [9.78, 3.22, 9.85], [3.65, 2.28, 2.04], [10.64, 6.19, 8.61], [1.65, 10.34, 4.31], [9.05, 3.66, 5.71], [6.99, 2.7, 4.39], [4.3, 0.76, 4.07], [3.57, 2.71, 8.51], [0.84, 0.54, 1.52], [5.43, 7.11, 7.89], [5.4, 3.62, 1.17], [8.35, 4.85, 9.0], [6.13, 0.34, 6.75], [10.44, 9.11, 6.63], [6.46, 5.15, 5.25], [7.59, 10.89, 2.28], [9.98, 0.57, 10.0], [7.31, 9.84, 4.73], [5.79, 3.26, 6.76], [3.77, 9.24, 6.82], [0.57, 2.02, 5.78], [9.41, 2.21, 3.56], [3.17, 0.9, 6.98], [4.78, 9.16, 2.25], [2.47, 7.79, 4.22], [9.66, 9.04, 8.82], [5.17, 8.69, 10.44], [4.54, 3.46, 4.28], [2.63, 3.11, 6.34], [2.16, 2.35, 4.12], [8.17, 9.21, 10.78], [7.81, 1.68, 9.13], [3.45, 10.24, 0.48], [5.76, 4.11, 9.48], [4.2, 10.75, 8.97], [8.17, 8.47, 2.63], [1.32, 2.09, 8.04], [10.03, 1.77, 7.6], [5.92, 0.32, 10.64], [8.91, 4.24, 2.44], [1.28, 7.19, 6.15], [9.84, 10.14, 3.71], [4.04, 2.37, 10.71], [7.69, 4.3, 0.26], [0.64, 2.95, 1.77], [3.01, 7.98, 1.18], [2.88, 4.41, 10.16], [8.28, 7.28, 9.48], [8.21, 9.89, 7.22], [5.61, 6.08, 0.3], [8.52, 0.95, 5.63]], "Si": [[3.15, 10.49, 7.74], [4.02, 7.62, 7.39], [9.41, 1.79, 9.1], [8.25, 9.98, 3.38], [8.49, 2.39, 4.92], [4.74, 10.26, 10.43], [5.88, 3.61, 5.17], [6.06, 4.55, 10.99], [3.77, 2.18, 3.65], [7.45, 10.79, 6.08], [9.35, 7.35, 2.34], [9.07, 6.22, 8.46]], "Y": [[1.03, 10.78, 10.41], [3.44, 6.66, 10.58], [3.74, 9.74, 4.26], [0.32, 0.9, 3.58], [6.41, 5.23, 7.64], [6.54, 8.03, 0.96], [8.58, 5.53, 4.94], [5.7, 1.66, 8.41], [0.71, 4.15, 10.86], [0.36, 8.62, 4.63], [0.78, 7.98, 8.2], [8.0, 0.47, 0.27]]}}, "density": {"method": "The volume that VASP's r²SCAN+rVV10 gave after the learned potential's quench.", "known_error": "It was 4% from the measured density (root mean square) in 45 oxide glasses and dense films.", "g_per_cm3": 3.2}, "thermal_conductivity": {"method": "Calculated by the harmonic theory of Allen and Feldman, in r²SCAN+rVV10 without spin, by our plane-wave PAW DFT code. That relaxed the cell's atoms again at its volume, to 0.003 eV/Å, and found its force constants by perturbation theory, at 500 eV and Γ. They were interpolated to 4×4×4 wavevectors, with the long-ranged forces of the Born charges. A mode's diffusivity sums its couplings to the others by the heat flux, and we gave that sum's delta function a Gaussian's standard deviation of 1.5 meV, which is four spacings of the lower half of the modes. The modes have Bose–Einstein statistics, and the structure is frozen at every temperature. Anharmonicity, the long free paths of sound waves, any electrons' heat and a film's interfaces are left out.", "known_error": "It usually reads low, and it failed its check on films. For about 55 bulk oxide glasses at room temperature, it gave a median 0.8 of the measured value, and 0.65 to 1.1 for eight in ten. About a quarter of those were measured as diffusivities, which we multiplied by our own heat capacities. For 19 oxide and nitride films the median was 0.8 too, but that range was 0.5 to 1.6, and it predicted the changes between one laboratory's films no better than assuming none. In–Zn and In–Ga–Zn oxides read 0.45 to 0.75, and no oxide of Hf or Zr could be checked. Other temperatures are nearly unchecked, and the cold values can be much lower still, as Si₃N₄'s was at 100 K.", "at_300_k_w_per_m_k": 0.619, "along_x_y_and_z_at_300_k_w_per_m_k": [0.588, 0.584, 0.687], "by_temperature_w_per_m_k": {"100 K": 0.346, "150 K": 0.453, "200 K": 0.526, "250 K": 0.579, "300 K": 0.619, "400 K": 0.676, "500 K": 0.713, "600 K": 0.738}}, "dielectric_response": {"method": "Perturbation theory in r²SCAN+rVV10 by our DFT code, on a shifted 2×2×2 mesh, with the ions' part from the harmonic modes at Γ. One soft mode can dominate that part in a cell.", "known_error": "These weren't themselves checked against measurements. In 356 oxide cells both constants were a median 2% above those of a method in VASP, whose static constant erred by about 25% against measured oxides. That one was 1.6 to 1.8 times too high for five of nine films with much La or Zr, and only 0.4 to 0.6 of the four highest measured constants, those of Nb₂O₅, SrTa₂O₆, LaLuO₃ and a bismuth borate.", "electronic_dielectric_constant": 2.71, "static_dielectric_constant": 7.71, "mean_born_charges_e": {"B": 2.22, "O": -1.79, "Si": 3.2, "Y": 3.58}}, "run_times": ["r²SCAN+rVV10 relaxation, perturbation theory with a field and Allen–Feldman sums in our DFT code (101 atoms): 436 s on 16 vCPUs (AMD EPYC)."]}